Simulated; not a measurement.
{"formula": "Mg2CoCr3S8", "space_group": "R-3m", "property": "surface energy and band edges", "of": {"face": "(0 0 0 1)", "termination": "half a plane of Co, with Mg at 0.72 Å beneath it as cut"}, "method": {"name": "r²SCAN on a slab, with HSE06 for the band edges that are marked so", "program": "dft"}, "notes": ["Those differ slightly, which adds to the error of any difference between the runs, and can by itself fail a check.", "The cut leaves half of one plane on each side, and a face that ends in a whole plane can have very different values.", "The cut breaks 6.8 Co–S (2.32 Å) and 4.5 Mg–S (2.39 Å) bonds per nm², for the two new faces together.", "The slab is bare and stoichiometric. A learned potential (PET-OMat) chose its cut and starting positions, from which r²SCAN relaxed it, with its middle held.", "The remaining notes are on the crystal's structure and ground state.", "r²SCAN can choose the wrong magnetic order, or give one to a crystal that really has none."], "caution": "Some of these results are doubtful; see the notes after them.", "values": {"surface_energy_J_per_m2": null, "ionisation_energy_eV": null, "electron_affinity_eV": null}, "structure": {"cell": {"a": 7.137, "c": 17.413}, "sites": [["Mg", "6c", 0, 0, 0.3748], ["Co", "3a", 0, 0, 0], ["Cr", "9d", 0.5, 0, 0.5], ["S", "6c", 0, 0, 0.2374], ["S", "18h", 0.146, 0.854, 0.0841]], "relaxed_in": "r²SCAN", "starting_structure": "a calculated one from the Materials Project", "slab": {"atoms": 112, "thickness_A": 23.2, "surface_cell": {"a": 7.14, "b": 12.36, "gamma": 90.0}}}, "ground_state": {"method": "r²SCAN", "program": "dft", "energy_above_hull_meV_per_atom": 37, "magnetic_order": "antiferromagnetic"}, "notes_on_the_results": {"notes": ["The slab, or the cell that it's set against, may not have kept the crystal's state of spins and orbitals, since the slab has under a quarter of that cell's gap. So its figures are unreliable, and none is given as a value.", "The remaining notes are on the crystal's structure and ground state.", "Without a U, the gap in r²SCAN of a compound with moments on an open d shell can be several times too narrow."], "on_the_method": {"known_error": "None applies, since it gives no value."}}, "run_times": {"this_property": ["The learned potential PET-OMat, first guess at the structure, which DFT may not use (28 atoms): 13 s on 4 vCPUs (AMD EPYC).", "The learned potential PET-OMat, screening and relaxations of candidate slabs, 4 runs: from 80 s (at most 96 atoms, 1 face) to 10 min (at most 200 atoms, 6 faces) on 16 vCPUs (AMD EPYC), summing to 18 min.", "r²SCAN single point, 23 runs (spin-polarised): from 51 s (28 atoms, 56 k-points) to 32 min (112 atoms, 32 k-points, cell with vacuum) on 16 vCPUs (Intel Xeon), summing to 2.8 h.", "r²SCAN single point, 3 runs (28 atoms, spin-polarised): from 41 s (3×3×3 k-mesh) to 93 s (30 k-points) on 4 vCPUs (Intel Xeon), summing to 3.8 min.", "r²SCAN single point (28 atoms, 416 k-points, spin-polarised): 9 s on one H100 GPU.", "r²SCAN single point (56 atoms, 64 k-points, spin-polarised, cell with vacuum): 14 min on 16 vCPUs (Intel Xeon).", "r²SCAN relaxation in a fixed cell, 10 runs (spin-polarised, cell with vacuum): from 3.1 min (56 atoms, 6 k-points, 7 steps) to 16 min (84 atoms, 18 k-points, 5 steps) on 16 vCPUs (Intel Xeon), summing to 77 min.", "r²SCAN single point with band energies, 2 runs (112 atoms, bands at 14 k-points, spin-polarised, cell with vacuum): 12 min (8 k-points) and 20 min (12 k-points) on 16 vCPUs (Intel Xeon).", "r²SCAN single point with band energies (28 atoms, 16 k-points, bands at 1 k-point, spin-polarised): 33 s on 4 vCPUs (Intel Xeon).", "HSE06 single point with band energies (28 atoms, 16 k-points, bands at 2 k-points, spin-polarised): 1.9 min on 16 vCPUs (Intel Xeon).", "HSE06 single point, 3 runs (56 atoms, 6 k-points, spin-polarised, cell with vacuum): 16 to 25 min each on 16 vCPUs (Intel Xeon), summing to 57 min.", "HSE06 single point (84 atoms, 6 k-points, spin-polarised, cell with vacuum): 15 min on 32 vCPUs (Intel Xeon).", "Together these used 106 vCPU-hours and 9 s of an H100.", "These runs were for 7 cuts of its faces together."]}}